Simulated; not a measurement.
{"formula": "Ca6Bi3As", "space_group": "P2_1/c", "property": "refractive index and optical absorption", "method": {"name": "r²SCAN+rVV10 by independent particles, moved to HSE06's gap, without excitons, local fields, phonons or spin–orbit coupling", "program": "dft", "known_error": "In our tests on 54 crystals with direct gaps over 1.2 eV, it missed the refractive index measured below the gap by 3% on average, while Abbe numbers were about a quarter too high, and absorption near the edge was often only half the measured."}, "notes": ["If p, d or f levels of Bi form a band edge, spin–orbit coupling mixes them, which can shrink the spread between polarisations.", "The onsets share the error of HSE06's gap. In our tests on 56 compounds of Tl, Pb or Bi, HSE06 without spin–orbit coupling missed the measured gap by 0.5 eV on average, and was usually too wide.", "The remaining notes are on the crystal's structure and ground state.", "The ground state's two gaps alone don't show whether spin–orbit coupling has inverted the bands.", "Without spin–orbit coupling, the gap in r²SCAN+rVV10 of a compound of Pb, Bi or Po can be far wider than the real one, as it is in PbTe and Bi₂Te₃.", "With spin–orbit coupling a gap in r²SCAN+rVV10 is usually too narrow, unless the bands are inverted, so it needn't be nearer the real one than the gap without."], "caution": "Some of these results are doubtful; see the notes after them.", "values": {"refractive_index_at_long_wavelengths": 3.1, "electronic_permittivity": 9.62, "refractive_index_at_589_nm": 3.98, "refractive_index_at_589_nm_by_polarisation": {"at 9° from a": 3.8, "along b": 4.05, "nearly perpendicular to the ab plane": 4.09}, "birefringence_at_long_wavelengths": 0.082, "birefringence_at_589_nm": 0.291, "abbe_number": null, "onset_of_direct_absorption_at_1_per_μm_eV": 1.25, "onset_above_band_gap_eV": 0.24, "onset_of_direct_absorption_at_10_per_μm_eV": 1.79, "direct_absorption_at_589_nm_per_μm": 23, "efficiency_of_an_ideal_solar_cell_0.5_μm_thick_by_direct_absorption_percent": 26.0}, "structure": {"cell": {"a": 7.702, "b": 8.219, "c": 13.266, "beta": 124.88}, "sites": [["Ca", "4e", 0.1333, 0.1802, 0.4385], ["Ca", "4e", 0.2488, 0.7022, 0.4267], ["Ca", "4e", 0.4003, 0.07, 0.2593], ["Bi", "2a", 0, 0, 0], ["Bi", "4e", 0.2228, 0.0755, 0.7468], ["As", "2d", 0.5, 0, 0.5]], "relaxed_in": "r²SCAN+rVV10", "starting_structure": "a calculated one from the Alexandria database"}, "ground_state": {"method": "r²SCAN+rVV10", "program": "dft", "energy_above_hull_meV_per_atom": 63, "magnetic_order": "none"}, "notes_on_the_results": {"notes": ["Every transition is moved up by 0.04 eV, which makes the least direct gap 1.02 eV, as in HSE06. That is also its band gap.", "The transition across r²SCAN+rVV10's least direct gap, at Γ, is allowed: its Kane energy 2|p|²/m is 1.67 eV, as a mean over polarisations. Another strong transition lies only 0.14 eV higher, and isn't counted.", "Some polarisation reaches 1 per μm at 1.09 eV, and at 1.42 eV all of them do, a spread of 0.33 eV. The first polarisation lies at 15° from c and the last perpendicular to the bc plane, 77° apart.", "Up to 8 eV, the mean ε₂, smoothed by 0.1 eV, has a peak of 13 at 2.8 eV.", "Light of 589 nm lies above the direct gap, so the index there is the real part of a complex one, which we haven't tested and which can change fast with the wavelength. The mean index doesn't rise from 656 nm to 486, where it is 4.05 and 3.54, so it has no Abbe number.", "Sunlight (AM1.5G) offers 47.3 mA/cm² above the band gap of 1.02 eV, of which a film 500 nm thick on a mirror, with no reflection at its front, absorbs 39.1. With only the radiative loss of a perfect absorber with that gap, a film's efficiency would be 26.0%.", "Spin–orbit coupling, which is left out, narrows the least direct gap by 0.31 eV, and may move the onsets by as much. A solar cell's efficiency could be far from this one.", "Spin–orbit coupling may invert these bands, which would make this spectrum's edge false."]}, "run_times": {"this_property": ["HSE06 single point with band energies (20 atoms, 18 k-points, bands at 7 k-points): 30 s on 32 vCPUs (AMD EPYC).", "r²SCAN+rVV10 single point with independent-particle optics (20 atoms, 60 k-points, 298 bands, k·p interpolation between the k-points): 91 s on 16 vCPUs (AMD EPYC).", "r²SCAN+rVV10 single point with independent-particle optics (20 atoms, 60 k-points, 1 k-point for the optics, 94 empty bands): 39 s on 16 vCPUs (AMD EPYC).", "Together these used 51 vCPU-minutes."]}}